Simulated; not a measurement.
{"formula": "Zr2Co3Sn2", "space_group": "R3m", "property": "surface energy and work function", "of": {"face": "(0 1 -1 2)", "terminations": ["2 Zr, with 2 Co at 0.90 Å beneath it as cut", "Co, with 2 Sn at 0.89 Å beneath it as cut"]}, "method": {"name": "r²SCAN on a slab", "program": "dft", "known_error": "In our r²SCAN tests on four faces of Fe and Ni, work functions were 0.25 to 1.0 eV too low, and Fe's mean surface energy matched measurement; other magnets' are untested."}, "notes": ["The slab was started in the crystal's magnetic order, and no other was tried at the face.", "The surface stress is rough: in our test on one face of a metal, it went from 0.8 to 1.9 N/m with the mesh and the thickness.", "The moments are sizes, for each element's outermost atoms, however deep those lie. Each is within a sphere whose radius is about 0.4 of its atom's shortest bond, so a change in that bond at the face changes the value by that alone.", "The cut breaks 18.1 Zr–Sn (3.02 to 3.15 Å), 15.1 Zr–Co (2.63 to 2.73 Å), 9.0 Co–Co (3.05 to 3.08 Å) and 9.0 Co–Sn (2.66 to 2.71 Å) bonds per nm², for the two new faces together.", "The slab's two sides differ, so its energy and stress are their means, and any pair of numbers is in the order of the terminations.", "The slab is bare and stoichiometric. A learned potential (PET-OMat) chose its cut and starting positions, from which r²SCAN relaxed it, with its middle held. A reconstruction may have been missed, and no other thickness was tried.", "The values leave out spin–orbit coupling.", "The remaining notes are on the crystal's structure and ground state.", "r²SCAN puts the magnetic metals Cr, Fe and Co too low in energy beside many of their compounds, so one that has been made can seem unstable, most of all where that element is among its competing phases.", "r²SCAN can give a metal moments that are too large, or that the real one lacks, and can choose the wrong order."], "caution": "Some of these results are doubtful; see the notes after them.", "values": {"mean_surface_energy_J_per_m2": 1.85, "work_function_eV": [3.01, 4.04], "mean_tensile_surface_stress_averaged_over_directions_N_per_m": 1.7, "outer_atoms_move_out_from_slab_middle_A": [{"Zr": -0.12}, {"Co": -0.23}], "moment_within_spheres_of_topmost_atoms_μB": [{"Co": {"least": 0.57, "greatest": 1.01}}, {"Co": 1.85}], "their_moment_within_spheres_in_the_crystal_μB": [{"Co": 0.86}, {"Co": 1.46}]}, "structure": {"cell": {"a": 4.381, "c": 21.365}, "sites": [["Zr", "3a", 0, 0, 0], ["Zr", "3a", 0, 0, 0.4923], ["Co", "3a", 0, 0, 0.1237], ["Co", "3a", 0, 0, 0.619], ["Co", "3a", 0, 0, 0.8722], ["Sn", "3a", 0, 0, 0.2494], ["Sn", "3a", 0, 0, 0.7445]], "relaxed_in": "r²SCAN", "starting_structure": "a calculated one from the Open Quantum Materials Database", "slab": {"atoms": 28, "thickness_A": 14.3, "surface_cell": {"a": 4.4, "b": 7.54, "gamma": 90.0}}}, "ground_state": {"method": "r²SCAN", "program": "dft", "energy_above_hull_meV_per_atom": 16, "magnetic_order": "antiferromagnetic"}, "notes_on_the_results": {"notes": ["Another cut of this face, which the learned potential puts about as low or lower, wasn't calculated to the end or failed a check.", "The remaining notes are on the crystal's structure and ground state.", "In its magnetic order, a distortion strains the crystal by up to 0.6% and shifts atoms by up to 0.03 Å, which is averaged out in the structure that is given."]}, "run_times": {"this_property": ["The learned potential PET-OMat, first guess at the structure, which DFT may not use (14 atoms): 11 s on 4 vCPUs (AMD EPYC).", "The learned potential PET-OMat, screening and relaxations of candidate slabs, 3 runs (at most 96 atoms): from 63 s (1 face) to 2.6 min (14 faces) on 16 vCPUs (Intel Xeon), summing to 5.0 min.", "r²SCAN relaxation in a fixed cell, 5 runs (spin-polarised, cell with vacuum): from 1.7 min (28 atoms, 45 k-points, 5 steps) to 24 min (56 atoms, 25 k-points, 6 steps) on 16 vCPUs, summing to 44 min.", "r²SCAN single point, 9 runs (spin-polarised): from 1.7 min (14 atoms, 1,040 k-points) to 23 min (56 atoms, 56 k-points, cell with vacuum) on 16 vCPUs, summing to 55 min.", "Together these used 28 vCPU-hours.", "These runs were for 5 cuts of its faces together."]}}